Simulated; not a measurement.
{"formula": "Ca2Hf7O16", "space_group": "R-3", "property": "point defect", "of": {"defect": "Cl on O's site", "site": ["O", "18f", 0.0076, 0.2882, 0.9596]}, "method": {"name": "r²SCAN supercell at one k-point, searched from several starting structures in PBEsol, corrected for its size, and set against HSE06's band edges", "program": "VASP 6.6.1, with our DFT code for the band edges and the permittivity, and pydefect 0.10.1 for the correction"}, "notes": ["The remaining notes are on the crystal's structure and ground state.", "The gap in r²SCAN is typically 20 to 30% too narrow, by our tests."], "caution": "Some of these results are doubtful; see the notes after them.", "values": {"host_band_gap_eV": 5.98, "stable_charges": null, "transition_levels": [{"charges": "+1/0", "above_valence_band_eV": null, "below_conduction_band_eV": null}, {"charges": "0/-1", "above_valence_band_eV": null, "below_conduction_band_eV": null}], "formation_energy_with_fermi_level_at_valence_band_top_eV": {"+1": -2.2, "0": null, "-1": 6.72}, "formation_energy_with_fermi_level_in_mid_gap_eV": 0.79, "growth_for_these_energies": {"favours_the_defect": "most", "chemical_potentials_from_elements_at_0_K_eV": {"Cl": -3.52, "O": -5.67}, "in_equilibrium_with": ["solid HfO₂ from the Materials Project", "solid CaHfO₃ from the Materials Project", "solid CaCl₂ from the Materials Project", "solid Hf₆O (structure by analogy)"]}, "unpaired_electrons": {"+1": 0, "0": 1, "-1": 0}}, "structure": {"cell": {"a": 6.327, "c": 26.355}, "sites": [["Ca", "6c", 0, 0, 0.3333], ["Hf", "3a", 0, 0, 0], ["Hf", "18f", 0.0016, 0.3725, 0.8859], ["O", "6c", 0, 0, 0.238], ["O", "6c", 0, 0, 0.4263], ["O", "18f", 0.0076, 0.2882, 0.9596], ["O", "18f", 0.0135, 0.2876, 0.1361]], "relaxed_in": "r²SCAN", "starting_structure": "a calculated one from the Materials Project"}, "ground_state": {"method": "r²SCAN", "program": "our DFT code", "energy_above_hull_meV_per_atom": 3, "magnetic_order": "none"}, "notes_on_the_results": {"notes": ["Charges from +1 to −1 were calculated, in a supercell of 75 atoms whose images lie 9.5 Å apart. There, at one mean-value k-point, away from Γ, VASP relaxed 13 defect structures with PBEsol, and then, with r²SCAN, the best at each charge that the defect held. A relaxation stops, often at its first step in the second functional, once it is predicted to gain under 4 meV more in the first or 8 meV in the second, and that gain is counted. One that runs out of steps may have up to 50 meV left. The size correction (after Kumagai and Oba) uses a static permittivity of 18.3 to 18.9 by axis. Of three sites it is on the one that is lowest at a charge of +1, by 1.60 and 2.45 eV in PBEsol. Its other charges were started only there, and on another site its levels may differ. Of the four sites that O has, only three were calculated.", "Aligned by the mean electrostatic potential, HSE06's valence-band top lies 0.70 eV below r²SCAN's, and its conduction-band bottom 0.42 eV above r²SCAN's, whose gap is 4.86 eV with the supercell's settings. These values leave out spin–orbit coupling, which hardly changes the ground state's gap. Unless it is said below, a deep level stays put while those edges move, so its depth changes by that edge's shift.", "At a charge of +1, it has 2 Hf at 2.45 to 2.49 Å, 2 Ca at 2.65 Å and 4 O at 2.75 to 2.83 Å, where O had 2 Hf at 2.02 to 2.09 Å, 2 Ca at 2.49 to 2.55 Å and 4 O at 2.67 to 2.79 Å. At a charge of −1, it has 2 Hf at 2.46 to 2.51 Å, 2 Ca at 2.61 to 2.77 Å and 4 O at 2.69 to 2.87 Å, where O had 2 Hf at 2.02 to 2.09 Å, 2 Ca at 2.49 to 2.55 Å and 4 O at 2.67 to 2.79 Å. At a charge of 0 the defect has the localised electron. 30% of its orbital is on one Hf, with 20% in all on two more Hf and 6% on one O nearby. The first Hf's 6 bonds to O, of 2.02 to 2.23 Å, change by between −0.03 and +0.10 Å, and its bond to Cl, of 2.45 Å, lengthens by 0.02 Å.", "These energies put the crystal 3 meV per atom above its competing phases of other formulas, which is within the functional's error, so it is taken as level with them, which narrows the chemical potentials' range or fixes them.", "The following capture's numbers are only for information, and aren't settled, since the energy of one of its two charges isn't. At a charge of 0 the defect can capture a hole from the valence-band top, which frees 4.43 eV. The atoms then move, by 2.8 amu^½ Å in mass-weighted distance, and give 1.26 eV to phonons, so the emission peaks at 3.17 eV. Of that relaxation, 0.35 eV is the correction for the cell's size, mostly for the ions' polarisation beyond it. The motion and its forces are only those within the cell. By the forces that set off that motion, the phonons' mean energy is 58 meV, and so the Huang–Rhys factor is 22. That makes the band 0.64 eV wide at half its height in the cold, and 0.71 eV at 300 K. The two states' parabolas cross 2.0 eV up, which is the classical barrier to capture without light. Any error in HSE06's gap passes into these energies.", "At a charge of 0 the electron is loosely trapped. In our tests such ones came out up to 1.1 eV deeper than in HSE06, so that charge's energy and levels aren't settled.", "These numbers aren't settled, and are only for information. The charges that came out stable are +1, 0 and −1. With the Fermi level at the valence-band top, the formation energy came out at 2.23 eV at a charge of 0. A localised carrier's energy is from an orbital of the distorted cell without it, and moves with its band edge from r²SCAN to HSE06. Counted from the valence-band top, the runs put the level (+1/0) at 4.43 eV and the level (0/−1) at 4.49 eV.", "Cl₂ and O₂ are taken as no richer than at 1000 K and 1 bar, and all else is at 0 K. With the Fermi level less than 2.20 eV above the valence-band top its energy is below zero, so it would form until it had pushed the Fermi level back. The supercell's shape and volume were held, and the strain around this Cl reaches its images, so the formation energies may be too high or too low.", "Only the nearest neighbours are listed, so longer bonds may be left out. HSE06 often makes so wide a gap too narrow, by a few tenths of an eV or, in the widest, by over 2 eV, so levels may lie further from one edge or both than is given, and one just inside the true gap may be missed. The edges' error also passes into the formation energies of charged states, and of those with a shallow or localised carrier."], "on_the_method": {"known_error": "Twenty donors' levels were 0.15 eV from measured ones on average, but the seven deeper than 0.1 eV were 0.4 off and the worst 1.4; formation energies were 0.5 eV off for Schottky and Frenkel pairs, nearly all in halides, and a like calculation of neutral oxygen vacancies was 0.8 eV off."}}, "run_times": {"this_property": ["Our DFT code, r²SCAN single point (25 atoms, 32 k-points): 12 s on 4 vCPUs (Intel Xeon 6975P-C).", "Our DFT code, HSE06 single point with band energies (25 atoms, 25 k-points, bands at 2 k-points): 86 s on 16 vCPUs (AMD EPYC).", "Our DFT code, r²SCAN single point with band energies (25 atoms, 81 k-points, bands at 4 k-points): 24 s on 4 vCPUs (Intel Xeon 6975P-C).", "Our DFT code, r²SCAN DFPT Γ-point phonons, permittivity and Born charges with their ground state (25 atoms, 32 k-points, further k-points of its own for the field's response): 3.0 min on 4 vCPUs (AMD EPYC 9R45).", "pydefect, finite-size charge corrections, 16 runs: 2 to 3 s each on 4 vCPUs (AMD EPYC), summing to 40 s.", "Its runs, timed or not, include those on the perfect crystal, and any on an element, but not those behind its hull of competing phases."]}}